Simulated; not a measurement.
{"formula": "CaWO4", "space_group": "I4_1/a", "property": "the elastic constants, and the bulk, shear and Young's moduli", "method": {"name": "small strains, starting from the crystal as relaxed in PBE+D3", "program": "our DFT code", "run_in": "PBE+D3", "as_run": ["Our DFT code strained the relaxed crystal, in PBE+D3."], "in_general": "The cell is strained slightly along each independent direction, its atoms are relaxed, and the elastic constants are read from the stresses, in the ground state's own method and magnetic order. The moduli are Hill's means for a dense polycrystal at 0 K. They say how a perfect crystal gives at first, and nothing of when it yields or breaks. Our DFT code, VASP or ABINIT gives the forces and stresses, and our own scripts fit the constants to them. Outside our DFT code they also relax the atoms, and they correct VASP's stress for its cutoff."}, "notes": ["Our DFT code strained the relaxed crystal, in PBE+D3."], "values": {"bulk_modulus_in_GPa": 79, "shear_modulus_in_GPa": 35, "Young's_modulus_in_GPa": 92}, "structure": {"origin_choice": 2, "cell": {"a": 5.255, "c": 11.384}, "sites": [["Ca", "4a", 0, 0.25, 0.125], ["W", "4b", 0, 0.25, 0.625], ["O", "16f", 0.1531, 0.0072, 0.7111]], "relaxed_in": "PBE+D3", "starting_structure": "a measured one from the Crystallography Open Database"}, "notes_on_the_results": {"notes": ["Elastic constants in GPa (atoms relaxed under strains of about 1%, x along a and y in the plane of a and b): C₁₁ = 142, C₁₂ = 61.0, C₁₃ = 45.8, C₃₃ = 124, C₄₄ = 30.9, C₆₆ = 38.1, C₁₆ = −16.7.", "A polycrystal, by Hill's mean: bulk modulus 78.7 GPa, shear modulus 35.2 GPa, Young's modulus 91.9 GPa, Poisson's ratio 0.31."]}, "run_times": {"this_calculation": ["Our DFT code, PBE+D3 relaxation in a fixed cell for the elastic constants, 3 runs (12 atoms, 128 k-points): from 15 s to 51 s (both of those: 6 steps) on 16 vCPUs (Intel Xeon), summing to 91 s.", "Our DFT code, PBE+D3 relaxation in a fixed cell for the elastic constants, 2 runs (12 atoms, 128 k-points): 4 s (1 step) and 25 s (5 steps) on 4 vCPUs (Intel Xeon).", "Together these used 26 vCPU-minutes."]}}